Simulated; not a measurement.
{"formula": "CuC6O4N8H4", "space_group": "P-1", "property": "orbital make-up of the electronic states", "method": {"name": "r²SCAN+rVV10, with Löwdin's projections of the states", "program": "our DFT code", "known_error": "In our tests on 61 crystals, our DFT code and VASP agreed within 0.05 eV on a centre and 1 point on a share nine times in ten, but another choice of orbitals often changes a share by 10 to 60% of itself, and typically moves a centre by 0.1 eV, or by 0.3 for an early metal's d and 0.7 for a metal's p."}, "notes": ["Our DFT code projects the states on free atoms' orbitals, made orthogonal by Löwdin's method, and our own script averages over energy, so counts and shares are approximate.", "A shell's centre is the mean energy of the middle 80% of its filled states, over all its element's atoms, and its marks are the means around their 10% and 90% points. Its count includes its share of the bonds, so a formally empty shell has one too.", "What a shell has below the lowest energy that is counted, as in the 2s bands of N, O and F, is left out, so its count can be short.", "Energies are from the valence-band top, and states are counted down to −12 eV. A shell may have gaps between its marks, so its centre is a mean and needn't be a level. Weight in a distant band can pull a mark far out, and the centre too.", "The shares of the highest filled and the lowest empty state are means over any states that are degenerate with them. Those within 0.3 eV can differ, since a flatter band nearby can outweigh that state.", "The rest of the states lies in shells that aren't named, such as most elements' outer s, or in no orbital, as between the atoms. Most metals' empty p shells aren't projected on, so their neighbours' counts and shares take in part of that weight.", "The remaining notes are on the crystal's structure and ground state.", "Without a U, the gap in r²SCAN+rVV10 of a compound with moments on an open d shell can be several times too narrow.", "r²SCAN+rVV10 can choose the wrong magnetic order, or give one to a crystal that really has none."], "structure": {"cell": {"a": 6.283, "b": 6.791, "c": 6.766, "alpha": 111.32, "beta": 102.53, "gamma": 104.42}, "sites": [["Cu", "1a", 0, 0, 0], ["C", "2i", 0.1714, 0.4228, 0.9679], ["C", "2i", 0.1738, 0.6256, 0.9633], ["C", "2i", 0.2136, 0.867, 0.6295], ["O", "2i", 0.3999, 0.3163, 0.5746], ["O", "2i", 0.4053, 0.169, 0.2316], ["N", "2i", 0.0018, 0.7012, 0.995], ["N", "2i", 0.1218, 0.9454, 0.7534], ["N", "2i", 0.2982, 0.7786, 0.4745], ["N", "2i", 0.4926, 0.236, 0.44], ["H", "2i", 0.3082, 0.3584, 0.939], ["H", "2i", 0.316, 0.7276, 0.9355]], "relaxed_in": "r²SCAN+rVV10", "starting_structure": "a measured one from the Crystallography Open Database"}, "values": {"filled_shells": {"Cu 3d": {"electrons_per_atom": 9.2, "centre_eV": -2.16, "lower_mark_eV": -4.8, "upper_mark_eV": -0.5}, "C 2p": {"electrons_per_atom": 2.3, "centre_eV": -5.07, "lower_mark_eV": -9.1, "upper_mark_eV": -1.6}, "O 2p": {"electrons_per_atom": 4.4, "centre_eV": -3.3, "lower_mark_eV": -8.3, "upper_mark_eV": -0.8}, "N 2p": {"electrons_per_atom": 3.0, "centre_eV": -4.54, "lower_mark_eV": -8.4, "upper_mark_eV": -0.8}, "H 1s": {"electrons_per_atom": 0.7, "centre_eV": -6.17, "lower_mark_eV": -9.5, "upper_mark_eV": -3.7}}, "shares_within_0.3_eV_of_the_valence_band_top_percent": {"Cu 3d": 40, "N 2p": 29, "O 2p": 17, "C 2p": 4, "H 1s": 1, "the rest": 9}, "shares_within_0.3_eV_of_the_conduction_band_bottom_percent": {"Cu 3d": 58, "N 2p": 20, "C 2p": 4, "H 1s": 2, "O 2p": 1, "the rest": 14}, "shares_of_the_highest_filled_state_percent": {"Cu 3d": 44, "N 2p": 24, "O 2p": 22, "C 2p": 3, "H 1s": 1, "the rest": 6}, "shares_of_the_lowest_empty_state_percent": {"Cu 3d": 59, "N 2p": 20, "C 2p": 3, "H 1s": 2, "O 2p": 1, "the rest": 14}}, "ground_state": {"method": "r²SCAN+rVV10", "program": "our DFT code", "energy_above_hull_meV_per_atom": 574, "magnetic_order": "antiferromagnetic"}, "run_times": {"this_property": ["Our DFT code, r²SCAN+rVV10 single point with density of states (46 atoms, 48 k-points, 405-point k-mesh for the density of states, spin-polarised): 3.5 min on 16 vCPUs (AMD EPYC)."]}}